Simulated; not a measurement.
{"formula": "Sc2MnZnC", "space_group": "P4/mmm", "property": "magnetic moments under pressure", "method": {"name": "r²SCAN, from cells of slightly less and more volume with the shape and atoms relaxed, at 0 K", "program": "dft", "known_error": "In our tests of r²SCAN on three strongly magnetic metals, the net moment's fall with pressure was within 12% of the measured one in two of them, but three times too small in YFe₂, and in 29 crystals whose d ln m/d ln V was 1 or more, another meta-GGA found no magnetic order in half, and typically differed by a factor of two in the rest."}, "notes": ["The remaining notes are on the crystal's structure and ground state.", "r²SCAN can give a metal moments that are too large, or that the real one lacks, and can choose the wrong order."], "structure": {"cell": {"a": 4.517, "c": 3.896}, "sites": [["Sc", "2e", 0, 0.5, 0.5], ["Mn", "1a", 0, 0, 0], ["Zn", "1c", 0.5, 0.5, 0], ["C", "1b", 0, 0, 0.5]], "relaxed_in": "r²SCAN", "starting_structure": "a calculated one from the Open Quantum Materials Database"}, "values": {"log_moment_slope_with_log_volume": 0.81, "hydrostatic_bulk_modulus_GPa": 106}, "ground_state": {"method": "r²SCAN", "program": "dft", "energy_above_hull_meV_per_atom": 0, "magnetic_order": "antiferromagnetic"}, "notes_on_the_results": {"notes": ["With 2% less and more volume (steps of 0.02 in ln V), and the shape and atoms relaxed, in the same magnetic order, the pressure changes by +2.20 and −2.03 GPa, which is a bulk modulus of 106 GPa. Each 1% of volume changes a by 0.34% and c by 0.33%.", "The integral of the spin density's size, which is 0.82 μB per atom, changes by −1.66% when squeezed and by +1.59% when stretched, so d ln m/d ln V is 0.81."]}, "run_times": {"this_property": ["r²SCAN relaxation in a fixed cell, 5 runs (10 atoms, 576 k-points, spin-polarised, 1 step): 8 to 30 s each on 16 vCPUs, summing to 89 s."]}}